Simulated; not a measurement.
{"series": "on several surfaces: POCl₃ binds at X–H and loses Cl as HCl", "what_changes": "the surface", "about": "These values are gathered from the members' own records, and the series may have further members that aren't given here. A pair of members is compared in the methods that have both. The methods disagree on it if two put it in opposite orders, each by more than any stated margin, and it's otherwise too close to tell if one is within that margin. Signs are counted likewise. A percentage is null where the mean size is within the margin. Agreement between methods doesn't show that they're right.", "quantities": [{"quantity": "the barrier from the lowest earlier minimum on the surface to the saddle, in eV"}, {"quantity": "the largest rise on the whole way from the reactants to the products, any desorption included, in eV", "methods_and_checks": [{"for": ["hydroxylated α-Al₂O₃(0001), with 15.3 bridging OH per nm²"], "about": "Plane-wave PAW DFT on slabs in VASP 6.6.1, with no zero-point terms. A learned potential proposed the structures, r²SCAN+rVV10 converged them, and any other method is a single point on those. This sort of step missed our check against measurements. Against 4 measured apparent activation energies, of silanes with silica's OH and of water with Al–CH₃, with zero-point terms added, r²SCAN+rVV10 was off by 0.27 eV on average (31% of their mean size), and too low in 2. On the same structures the error was 0.26 eV (30%) in HSE06-D3(BJ), 0.28 eV (33%) in rev-vdW-DF2, 0.48 eV (56%) in RPBE. Of 5 differences over 0.3 eV between those cases, r²SCAN+rVV10 had the right sign in 3, and was off by 0.45 eV (55%) on average. One reference was measured in supercritical CO₂, and one is our slope through two measured rates. No barrier of a metal precursor, or on a nitride, was checked. As a rough test of energies, one molecule's ligand exchanges in r²SCAN+rVV10 released this share of a whole cycle's measured heat, which includes the film's condensation: 72% for Al₂O₃. These checks, and any counts of repeated searches, are from calculations in our DFT code, another code. On our DFT code's structures for 81 cases, VASP's barriers and energies differed from that code's by a mean 0.016 eV in r²SCAN+rVV10 (1.4% of their mean size), by 0.009 eV or less in HSE06-D3(BJ) and RPBE (under 1%), and by 0.031 eV in rev-vdW-DF2 (3%). In the 38 quickest of 64 cases that were repeated whole, r²SCAN+rVV10's values differed by a median 0.013 eV (1%). But three of those searches ended with another path or site, and had values up to fourfold, or 1.5 eV, apart. RPBE has no dispersion term, so can put a state that dispersion binds, as it does a large adsorbed molecule, far too high. The methods' agreement is therefore also counted without it."}, {"for": ["α-cristobalite SiO₂(101) with 4.9 single silanols per nm²", "β-Si₃N₄(0001) with 6.0 NH₂ and 6.0 NH per nm²"], "about": "Plane-wave PAW DFT on slabs in VASP 6.6.1, with no zero-point terms. A learned potential proposed the structures, r²SCAN+rVV10 converged them, and any other method is a single point on those. This sort of step missed our check against measurements. Against 4 measured apparent activation energies, of silanes with silica's OH and of water with Al–CH₃, with zero-point terms added, r²SCAN+rVV10 was off by 0.27 eV on average (31% of their mean size), and too low in 2. On the same structures the error was 0.26 eV (30%) in HSE06-D3(BJ), 0.28 eV (33%) in rev-vdW-DF2, 0.48 eV (56%) in RPBE. Of 5 differences over 0.3 eV between those cases, r²SCAN+rVV10 had the right sign in 3, and was off by 0.45 eV (55%) on average. One reference was measured in supercritical CO₂, and one is our slope through two measured rates. No barrier of a metal precursor, or on a nitride, was checked. As a rough test of energies, one molecule's ligand exchanges in r²SCAN+rVV10 released this share of a whole cycle's measured heat, which includes the film's condensation: 72% for Al₂O₃. These checks, and any counts of repeated searches, are from calculations in our DFT code, another code. On our DFT code's structures for 81 cases, VASP's barriers and energies differed from that code's by a mean 0.016 eV in r²SCAN+rVV10 (1.4% of their mean size), by 0.009 eV or less in HSE06-D3(BJ) and RPBE (under 1%), and by 0.031 eV in rev-vdW-DF2 (3%). In the 38 quickest of 64 cases that were repeated whole, r²SCAN+rVV10's values differed by a median 0.013 eV (1%). But three of those searches ended with another path or site, and had values up to fourfold, or 1.5 eV, apart. RPBE has no dispersion term, so can put a state that dispersion binds, as it does a large adsorbed molecule, far too high. The methods' agreement is therefore also counted without it. A value “on a cluster” is a hybrid's on the slab, corrected to the named method on a cluster that is cut from it, and so isn't independent of that hybrid's."}], "members": [{"member": "hydroxylated α-Al₂O₃(0001), with 15.3 bridging OH per nm²", "note": "Its own record lists a doubt. Its largest rise ends at a product far above its lowest. Its barrier is out of a deeper well, in which a bond has already changed.", "r²SCAN+rVV10": 1.93, "HSE06-D3(BJ)": 1.99, "rev-vdW-DF2": 1.77, "RPBE": 1.52}, {"member": "α-cristobalite SiO₂(101) with 4.9 single silanols per nm²", "r²SCAN+rVV10": 1.57, "CCSD(T) on a cluster": 1.74, "HSE06-D3(BJ)": 1.61, "rev-vdW-DF2": 1.5, "RPBE": 1.95, "ωB97M-V on a cluster": 1.66}, {"member": "β-Si₃N₄(0001) with 6.0 NH₂ and 6.0 NH per nm²", "note": "Other bonds changed too, so its value isn't this step's."}], "agreement": {"margin": 0.03, "all methods but RPBE and CCSD(T) on a cluster and ωB97M-V on a cluster": {"on_each_member's_sign": {"agree": 2, "disagree": 0}, "on_each_pair's_order": {"agree": 1, "disagree": 0}}, "all methods": {"on_each_member's_sign": {"agree": 2, "disagree": 0}, "on_each_pair's_order": {"agree": 0, "disagree": 1}}, "HSE06-D3(BJ) against r²SCAN+rVV10": {"on_each_member's_sign": {"agree": 2, "disagree": 0}, "on_each_pair's_order": {"agree": 1, "disagree": 0}, "mean_difference": 0.05, "mean_absolute_difference_as_percent_of_the_mean_size": 2.9, "mean_absolute_difference_in_changes_between_members_as_percent_of_their_mean_size": 5.6}, "rev-vdW-DF2 against r²SCAN+rVV10": {"on_each_member's_sign": {"agree": 2, "disagree": 0}, "on_each_pair's_order": {"agree": 1, "disagree": 0}, "mean_difference": -0.115, "mean_absolute_difference_as_percent_of_the_mean_size": 6.6, "mean_absolute_difference_in_changes_between_members_as_percent_of_their_mean_size": 25.0}, "RPBE against r²SCAN+rVV10": {"on_each_member's_sign": {"agree": 2, "disagree": 0}, "on_each_pair's_order": {"agree": 0, "disagree": 1}, "mean_difference": -0.015, "mean_absolute_difference_as_percent_of_the_mean_size": 22.6, "mean_absolute_difference_in_changes_between_members_as_percent_of_their_mean_size": 219.4}}}, {"quantity": "the saddle's energy from the gas, in eV"}, {"quantity": "the adsorption energy, in eV", "methods_and_checks": [{"for": ["hydroxylated α-Al₂O₃(0001), with 15.3 bridging OH per nm²"], "about": "Plane-wave PAW DFT on slabs in VASP 6.6.1, with no zero-point terms. A learned potential proposed the structures, r²SCAN+rVV10 converged them, and any other method is a single point on those. This sort of step missed our check against measurements. Against 4 measured apparent activation energies, of silanes with silica's OH and of water with Al–CH₃, with zero-point terms added, r²SCAN+rVV10 was off by 0.27 eV on average (31% of their mean size), and too low in 2. On the same structures the error was 0.26 eV (30%) in HSE06-D3(BJ), 0.28 eV (33%) in rev-vdW-DF2, 0.48 eV (56%) in RPBE. Of 5 differences over 0.3 eV between those cases, r²SCAN+rVV10 had the right sign in 3, and was off by 0.45 eV (55%) on average. One reference was measured in supercritical CO₂, and one is our slope through two measured rates. No barrier of a metal precursor, or on a nitride, was checked. As a rough test of energies, one molecule's ligand exchanges in r²SCAN+rVV10 released this share of a whole cycle's measured heat, which includes the film's condensation: 72% for Al₂O₃. These checks, and any counts of repeated searches, are from calculations in our DFT code, another code. On our DFT code's structures for 81 cases, VASP's barriers and energies differed from that code's by a mean 0.016 eV in r²SCAN+rVV10 (1.4% of their mean size), by 0.009 eV or less in HSE06-D3(BJ) and RPBE (under 1%), and by 0.031 eV in rev-vdW-DF2 (3%). In the 38 quickest of 64 cases that were repeated whole, r²SCAN+rVV10's values differed by a median 0.013 eV (1%). But three of those searches ended with another path or site, and had values up to fourfold, or 1.5 eV, apart. RPBE has no dispersion term, so can put a state that dispersion binds, as it does a large adsorbed molecule, far too high. The methods' agreement is therefore also counted without it."}, {"for": ["α-cristobalite SiO₂(101) with 4.9 single silanols per nm²", "β-Si₃N₄(0001) with 6.0 NH₂ and 6.0 NH per nm²"], "about": "Plane-wave PAW DFT on slabs in VASP 6.6.1, with no zero-point terms. A learned potential proposed the structures, r²SCAN+rVV10 converged them, and any other method is a single point on those. This sort of step missed our check against measurements. Against 4 measured apparent activation energies, of silanes with silica's OH and of water with Al–CH₃, with zero-point terms added, r²SCAN+rVV10 was off by 0.27 eV on average (31% of their mean size), and too low in 2. On the same structures the error was 0.26 eV (30%) in HSE06-D3(BJ), 0.28 eV (33%) in rev-vdW-DF2, 0.48 eV (56%) in RPBE. Of 5 differences over 0.3 eV between those cases, r²SCAN+rVV10 had the right sign in 3, and was off by 0.45 eV (55%) on average. One reference was measured in supercritical CO₂, and one is our slope through two measured rates. No barrier of a metal precursor, or on a nitride, was checked. As a rough test of energies, one molecule's ligand exchanges in r²SCAN+rVV10 released this share of a whole cycle's measured heat, which includes the film's condensation: 72% for Al₂O₃. These checks, and any counts of repeated searches, are from calculations in our DFT code, another code. On our DFT code's structures for 81 cases, VASP's barriers and energies differed from that code's by a mean 0.016 eV in r²SCAN+rVV10 (1.4% of their mean size), by 0.009 eV or less in HSE06-D3(BJ) and RPBE (under 1%), and by 0.031 eV in rev-vdW-DF2 (3%). In the 38 quickest of 64 cases that were repeated whole, r²SCAN+rVV10's values differed by a median 0.013 eV (1%). But three of those searches ended with another path or site, and had values up to fourfold, or 1.5 eV, apart. RPBE has no dispersion term, so can put a state that dispersion binds, as it does a large adsorbed molecule, far too high. The methods' agreement is therefore also counted without it. A value “on a cluster” is a hybrid's on the slab, corrected to the named method on a cluster that is cut from it, and so isn't independent of that hybrid's."}], "members": [{"member": "hydroxylated α-Al₂O₃(0001), with 15.3 bridging OH per nm²", "note": "Its own record lists a doubt. Its largest rise ends at a product far above its lowest. Its barrier is out of a deeper well, in which a bond has already changed.", "r²SCAN+rVV10": -0.58, "HSE06-D3(BJ)": -0.67, "rev-vdW-DF2": -0.51, "RPBE": 0.19}, {"member": "α-cristobalite SiO₂(101) with 4.9 single silanols per nm²", "r²SCAN+rVV10": -0.68, "CCSD(T) on a cluster": -0.73, "HSE06-D3(BJ)": -0.74, "rev-vdW-DF2": -0.6, "RPBE": -0.03, "ωB97M-V on a cluster": -0.74}, {"member": "β-Si₃N₄(0001) with 6.0 NH₂ and 6.0 NH per nm²", "note": "Its own record lists a doubt.", "HSE06-D3(BJ)": -0.51, "rev-vdW-DF2": -0.4, "RPBE": 0.23, "ωB97M-V on a cluster": -0.48}]}, {"quantity": "the reaction energy, in eV", "methods_and_checks": [{"for": ["hydroxylated α-Al₂O₃(0001), with 15.3 bridging OH per nm²"], "about": "Plane-wave PAW DFT on slabs in VASP 6.6.1, with no zero-point terms. A learned potential proposed the structures, r²SCAN+rVV10 converged them, and any other method is a single point on those. This sort of step missed our check against measurements. Against 4 measured apparent activation energies, of silanes with silica's OH and of water with Al–CH₃, with zero-point terms added, r²SCAN+rVV10 was off by 0.27 eV on average (31% of their mean size), and too low in 2. On the same structures the error was 0.26 eV (30%) in HSE06-D3(BJ), 0.28 eV (33%) in rev-vdW-DF2, 0.48 eV (56%) in RPBE. Of 5 differences over 0.3 eV between those cases, r²SCAN+rVV10 had the right sign in 3, and was off by 0.45 eV (55%) on average. One reference was measured in supercritical CO₂, and one is our slope through two measured rates. No barrier of a metal precursor, or on a nitride, was checked. As a rough test of energies, one molecule's ligand exchanges in r²SCAN+rVV10 released this share of a whole cycle's measured heat, which includes the film's condensation: 72% for Al₂O₃. These checks, and any counts of repeated searches, are from calculations in our DFT code, another code. On our DFT code's structures for 81 cases, VASP's barriers and energies differed from that code's by a mean 0.016 eV in r²SCAN+rVV10 (1.4% of their mean size), by 0.009 eV or less in HSE06-D3(BJ) and RPBE (under 1%), and by 0.031 eV in rev-vdW-DF2 (3%). In the 38 quickest of 64 cases that were repeated whole, r²SCAN+rVV10's values differed by a median 0.013 eV (1%). But three of those searches ended with another path or site, and had values up to fourfold, or 1.5 eV, apart. RPBE has no dispersion term, so can put a state that dispersion binds, as it does a large adsorbed molecule, far too high. The methods' agreement is therefore also counted without it."}, {"for": ["α-cristobalite SiO₂(101) with 4.9 single silanols per nm²", "β-Si₃N₄(0001) with 6.0 NH₂ and 6.0 NH per nm²"], "about": "Plane-wave PAW DFT on slabs in VASP 6.6.1, with no zero-point terms. A learned potential proposed the structures, r²SCAN+rVV10 converged them, and any other method is a single point on those. This sort of step missed our check against measurements. Against 4 measured apparent activation energies, of silanes with silica's OH and of water with Al–CH₃, with zero-point terms added, r²SCAN+rVV10 was off by 0.27 eV on average (31% of their mean size), and too low in 2. On the same structures the error was 0.26 eV (30%) in HSE06-D3(BJ), 0.28 eV (33%) in rev-vdW-DF2, 0.48 eV (56%) in RPBE. Of 5 differences over 0.3 eV between those cases, r²SCAN+rVV10 had the right sign in 3, and was off by 0.45 eV (55%) on average. One reference was measured in supercritical CO₂, and one is our slope through two measured rates. No barrier of a metal precursor, or on a nitride, was checked. As a rough test of energies, one molecule's ligand exchanges in r²SCAN+rVV10 released this share of a whole cycle's measured heat, which includes the film's condensation: 72% for Al₂O₃. These checks, and any counts of repeated searches, are from calculations in our DFT code, another code. On our DFT code's structures for 81 cases, VASP's barriers and energies differed from that code's by a mean 0.016 eV in r²SCAN+rVV10 (1.4% of their mean size), by 0.009 eV or less in HSE06-D3(BJ) and RPBE (under 1%), and by 0.031 eV in rev-vdW-DF2 (3%). In the 38 quickest of 64 cases that were repeated whole, r²SCAN+rVV10's values differed by a median 0.013 eV (1%). But three of those searches ended with another path or site, and had values up to fourfold, or 1.5 eV, apart. RPBE has no dispersion term, so can put a state that dispersion binds, as it does a large adsorbed molecule, far too high. The methods' agreement is therefore also counted without it. A value “on a cluster” is a hybrid's on the slab, corrected to the named method on a cluster that is cut from it, and so isn't independent of that hybrid's."}], "members": [{"member": "hydroxylated α-Al₂O₃(0001), with 15.3 bridging OH per nm²", "note": "Its own record lists a doubt. Its largest rise ends at a product far above its lowest. Its barrier is out of a deeper well, in which a bond has already changed.", "r²SCAN+rVV10": -1.09, "HSE06-D3(BJ)": -1.26, "rev-vdW-DF2": -0.98, "RPBE": -0.28}, {"member": "α-cristobalite SiO₂(101) with 4.9 single silanols per nm²", "r²SCAN+rVV10": -0.88, "CCSD(T) on a cluster": -1.1, "HSE06-D3(BJ)": -0.99, "rev-vdW-DF2": -0.74, "RPBE": -0.35, "ωB97M-V on a cluster": -1.06}, {"member": "β-Si₃N₄(0001) with 6.0 NH₂ and 6.0 NH per nm²", "note": "Its own record lists a doubt.", "r²SCAN+rVV10": -0.98, "HSE06-D3(BJ)": -1.14, "rev-vdW-DF2": -0.89, "RPBE": -0.35, "ωB97M-V on a cluster": -1.1}], "agreement": {"margin": 0.03, "all methods but RPBE and CCSD(T) on a cluster and ωB97M-V on a cluster": {"on_each_member's_sign": {"agree": 3, "disagree": 0}, "on_each_pair's_order": {"agree": 3, "disagree": 0}}, "all methods": {"on_each_member's_sign": {"agree": 3, "disagree": 0}, "on_each_pair's_order": {"agree": 0, "disagree": 2, "too_close_to_tell": 1}}, "HSE06-D3(BJ) against r²SCAN+rVV10": {"on_each_member's_sign": {"agree": 3, "disagree": 0}, "on_each_pair's_order": {"agree": 3, "disagree": 0}, "mean_difference": -0.147, "mean_absolute_difference_as_percent_of_the_mean_size": 14.9, "mean_absolute_difference_in_changes_between_members_as_percent_of_their_mean_size": 28.6}, "rev-vdW-DF2 against r²SCAN+rVV10": {"on_each_member's_sign": {"agree": 3, "disagree": 0}, "on_each_pair's_order": {"agree": 3, "disagree": 0}, "mean_difference": 0.113, "mean_absolute_difference_as_percent_of_the_mean_size": 11.5, "mean_absolute_difference_in_changes_between_members_as_percent_of_their_mean_size": 23.8}, "RPBE against r²SCAN+rVV10": {"on_each_member's_sign": {"agree": 3, "disagree": 0}, "on_each_pair's_order": {"agree": 0, "disagree": 2, "too_close_to_tell": 1}, "mean_difference": 0.657, "mean_absolute_difference_as_percent_of_the_mean_size": 66.8, "mean_absolute_difference_in_changes_between_members_as_percent_of_their_mean_size": 133.3}, "ωB97M-V on a cluster against r²SCAN+rVV10": {"on_each_member's_sign": {"agree": 2, "disagree": 0}, "on_each_pair's_order": {"agree": 1, "disagree": 0}, "mean_difference": -0.15, "mean_absolute_difference_as_percent_of_the_mean_size": 16.1, "mean_absolute_difference_in_changes_between_members_as_percent_of_their_mean_size": 60.0}}}]}